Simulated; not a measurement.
{"formula": "FrRb3Na2Bi2", "space_group": "P3m1", "property": "band gap", "method": {"name": "HSE06, without phonons or spin–orbit coupling, but for the values that name the coupling", "program": "dft", "known_error": "In our tests on 27 semiconductors to which it gave under 1 eV, HSE06 missed the measured gap by 0.2 eV on average."}, "notes": ["The change that spin–orbit coupling makes to the gap is from HSE06 made self-consistent with it.", "In our tests on 16 gaps under 4 eV, HSE06 with the coupling was 0.2 eV narrower than measured on average, and it can be 1 eV narrower in an ionic crystal.", "The remaining notes are on the crystal's structure and ground state.", "Nearly all the compounds of Fr from which the hull is built are copies of like elements' compounds, so a missing competing phase is likelier than usual."], "caution": "Some of these results are doubtful; see the notes after them.", "structure": {"cell": {"a": 5.804, "c": 12.122}, "sites": [["Fr", "1a", 0, 0, 0], ["Rb", "1a", 0, 0, 0.3318], ["Rb", "1b", "1/3", "2/3", 0.4985], ["Rb", "1b", "1/3", "2/3", 0.8201], ["Na", "1c", "2/3", "1/3", 0.1796], ["Na", "1c", "2/3", "1/3", 0.6563], ["Bi", "1a", 0, 0, 0.6578], ["Bi", "1b", "1/3", "2/3", 0.1755]], "relaxed_in": "r²SCAN+rVV10", "starting_structure": "a guess, made by putting other elements into another crystal's structure, with its cell estimated from like compounds, by learned potentials and a fit to DFT's volumes"}, "values": {"band_gap_eV": 0.33, "gap_type": "direct", "valence_top_at": "Γ", "conduction_bottom_at": "Γ", "least_direct_gap_eV": 0.33, "band_gap_with_spin_orbit_eV": 0.0}, "ground_state": {"method": "r²SCAN+rVV10", "program": "dft", "energy_above_hull_meV_per_atom": 11, "band_gap_eV": 0.24, "band_gap_with_spin_orbit_eV": 0.0, "magnetic_order": "none"}, "notes_on_the_results": {"notes": ["With the coupling, any gap is under 0.05 eV."]}, "run_times": {"this_property": ["HSE06 single point with band energies, 3 runs (8 atoms, 75 k-points): from 24 s (bands at 5 k-points) to 28 s (bands at 4 k-points) on 32 vCPUs (AMD EPYC), summing to 76 s.", "HSE06 single point with band energies, 5 runs (8 atoms): from 13 s (18 k-points, bands at 2 k-points) to 65 s (36 k-points, bands at 3 k-points) on 16 vCPUs (Intel Xeon), summing to 2.9 min.", "HSE06+SOC single point with band energies (8 atoms, 36 k-points, bands at 2 k-points): 32 min on 32 vCPUs (Intel Xeon).", "Together these used 19 vCPU-hours."]}}